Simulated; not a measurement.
{"formula": "V2O3", "space_group": "C2/c", "property": "pair of antisites", "of": {"defect": "O and V on each other's sites", "ends_as": "another defect, in which an exchanged atom lies far from the site that it was given", "charge": 0}, "method": {"name": "r²SCAN+U (U = 1 eV on V) supercell, relaxed in a fixed cell", "program": "dft", "known_error": "It wasn't checked against measurement; in seven tests a larger cell changed it by up to 0.34 eV, and may change it by more where the two atoms aren't neighbours or leave their sites."}, "notes": ["Those differ slightly, which adds to the error of any difference between the runs, and can by itself fail a check.", "Two nearby atoms of unlike elements, from among O and V, were exchanged in an antiferromagnetic supercell of 80 atoms that repeats every 10.0 Å, and all atoms were relaxed in the fixed cell.", "Only the neutral defect was calculated, though in a crystal with a gap a charged one may cost less.", "An element's sites are numbered in the order in which the structure lists them.", "The remaining notes are on the crystal's structure and ground state.", "In our tests on oxides, the gap in r²SCAN with a U missed measured ones by 0.5 eV on average, and was about as often too wide as too narrow.", "r²SCAN+U can choose the wrong magnetic order, or give one to a crystal that really has none.", "With a U, an order of the d orbitals can distort a crystal far more than it really does."], "caution": "Some of these results are doubtful; see the notes after them.", "structure": {"cell": {"a": 8.631, "b": 5.074, "c": 5.545, "beta": 123.34}, "sites": [["V", "8f", 0.0955, 0.2469, 0.0482], ["O", "4e", 0, 0.0697, 0.25], ["O", "8f", 0.1527, 0.4001, 0.7579]], "relaxed_in": "r²SCAN+U (U = 1 eV on V)", "starting_structure": "a measured one from the Crystallography Open Database"}, "values": {"energy_to_exchange_two_nearby_atoms_eV": 9.46}, "ground_state": {"method": "r²SCAN+U", "program": "dft", "energy_above_hull_meV_per_atom": 0, "magnetic_order": "antiferromagnetic", "kind_of_order_is_decided_in_this_method": false}, "notes_on_the_results": {"notes": ["The cheapest pair that stays exchanged is O1–V (3.44 Å), whose exchange takes 9.46 eV.", "The exchanged V ends 2.0 Å and the exchanged O ends 1.9 Å from the site that it was given, so the energy is that of what the swap turns into, and not of a plain pair of antisites. The distances that shorten by 0.4 Å or more, to under 3.6 Å, are 1 V–V from 3.64 to 2.48 Å, 1 O–V from 3.74 to 1.80 Å, 1 O–V from 2.86 to 1.92 Å, 1 O–V from 3.03 to 1.92 Å, 3 O–V from 2.96 to 2.05 Å, 1 O–V from 3.64 to 2.05 Å and 18 more, which may include new bonds. Besides, 2 O and 1 V move by 1.2 to 2.0 Å.", "The exchanged atoms' moments: V +1.3 μB, against +1.5 on its own site. Each is counted in a sphere whose size follows the atom's shortest bond, so part of a change can come from that. The crystal's gap in r²SCAN+U is 0.77 eV, and the swap leaves no level deep in it, and no free electrons or holes. Its filled levels lie up to about 0.2 eV above the valence band.", "With a U, electrons can settle in several states. Those beside the swap weren't fully searched, and no start moved an electron between atoms, so a lower state may have been missed.", "A learned potential (PET-OMat) gave DFT its first guesses, and found no other low minimum by pushing the atoms around this pair, leaving aside any in which it goes back. Also relaxed: O2–V (3.39 Å), 0.37 eV higher; O2–V (3.84 Å), 0.75 eV higher; O2–V (3.43 Å), 0.98 eV higher; O2–V (3.67 Å), 2.15 eV higher. O2–V (2.08 Å), O2–V (2.04 Å), O1–V (2.12 Å), O2–V (1.97 Å), O2–V (2.02 Å), O1–V (1.94 Å), O2–V (3.68 Å), O1–V (3.73 Å) and O1–V (3.64 Å) don't count, since on relaxing one of the two atoms goes back to its own site, or to another site of its element, or a like atom takes the site that it left. A further pair was relaxed only with that potential, which puts O2–V (3.77 Å) higher, though it can misrank them. The relaxation kept any symmetry that the pair has, which may be all that stops its atoms from going back.", "The remaining notes are on the crystal's structure and ground state.", "The crystal's relaxation began in space group R-3c with 10 atoms in the primitive cell, and didn't keep that symmetry.", "The magnetic order is undecided, since the states that were compared may fill their orbitals differently.", "Against the structure on which the magnetic orders were first compared, the lowest one's relaxation strains the crystal by up to 2.5% and shifts atoms by up to 0.07 Å."]}, "run_times": {"this_property": ["The learned potential PET-OMat, relaxations of a supercell with an antisite pair, 2 runs (80 atoms): 48 s (6 defect positions) and 3.3 min (9 defect positions) on 16 vCPUs.", "r²SCAN+U relaxation in a fixed cell, 15 runs (80 atoms, 16 k-points, spin-polarised): from 2.9 min (5 steps) to 39 min (56 steps) on 16 vCPUs (AMD EPYC), summing to 4.5 h.", "r²SCAN+U single point, 16 runs (spin-polarised): from 19 s (20 atoms, 192 k-points) to 5.2 min (80 atoms, 16 k-points) on 16 vCPUs (AMD EPYC), summing to 47 min.", "r²SCAN+U single point (20 atoms, 64 k-points, spin-polarised): 17 s on 4 vCPUs (AMD EPYC).", "r²SCAN+U single point (80 atoms, 16 k-points, spin-polarised): 7.3 min on 16 vCPUs (AMD EPYC).", "r²SCAN+U relaxation in a fixed cell (80 atoms, 16 k-points, spin-polarised, 32 steps): 3.3 h on 16 vCPUs (AMD EPYC).", "r²SCAN+U relaxation in a fixed cell, unconverged, 3 runs (80 atoms, 16 k-points, spin-polarised): from 34 min (61 steps) to 58 min (60 steps) on 16 vCPUs, summing to 2.1 h.", "Together these used 175 vCPU-hours.", "Its runs, timed or not, include those on the perfect crystal."]}}